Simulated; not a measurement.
{"formula": "CeHf7O16", "space_group": "P1", "property": "point defect", "of": {"defect": "Hf vacancy", "site": ["Hf", "1a", 0.522, 0.0413, 0.9453]}, "method": {"name": "r²SCAN supercell at one k-point, searched from several starting structures in PBEsol, corrected for its size, and set against HSE06's band edges", "program": "VASP 6.6.1, with our DFT code for the band edges and the permittivity, and pydefect 0.10.1 for the correction", "known_error": "This sort of defect wasn't checked systematically, but donors' levels deeper than 0.1 eV were 0.4 eV from measured ones on average, and anion vacancies' 0.6 eV; formation energies were 0.5 eV off for Schottky and Frenkel pairs, nearly all in halides, and a like calculation of neutral oxygen vacancies was 0.8 eV off."}, "notes": ["The band edges are HSE06's, by our DFT code, 3.7 eV apart. Aligned by the mean electrostatic potential, HSE06's valence-band top lies 0.68 eV below r²SCAN's, and its conduction-band bottom 0.89 eV above r²SCAN's, whose gap is 2.09 eV with the supercell's settings. These values leave out spin–orbit coupling, which narrows the ground state's gap by 0.11 eV. Unless it is said below, a deep level stays put while those edges move, so its depth changes by that edge's shift.", "Only the nearest neighbours are listed, so longer bonds may be left out. An element's sites are numbered in the order in which the structure lists them.", "The remaining notes are on the crystal's structure and ground state.", "The gap in r²SCAN is typically 20 to 30% too narrow, by our tests.", "With spin–orbit coupling a gap in r²SCAN is usually too narrow, so it needn't be nearer the real one than the gap without."], "caution": "Some of these results are doubtful; see the notes after them.", "structure": {"cell": {"a": 7.175, "b": 7.263, "c": 7.323, "alpha": 60.39, "beta": 60.82, "gamma": 89.68}, "sites": [["Ce", "1a", 0.0023, 0.0022, -0.0019], ["Hf", "1a", 0.0262, 0.5426, 0.9484], ["Hf", "1a", 0.0468, 0.026, 0.4463], ["Hf", "1a", 0.4942, 0.0048, 0.5104], ["Hf", "1a", 0.5095, 0.4938, 0.0093], ["Hf", "1a", 0.522, 0.0413, 0.9453], ["Hf", "1a", 0.5367, 0.5188, 0.4494], ["Hf", "1a", 0.9918, 0.5157, 0.5098], ["O", "1a", 0.0025, 0.3403, 0.8346], ["O", "1a", 0.1247, 0.8931, 0.7357], ["O", "1a", 0.1734, 0.8742, 0.2228], ["O", "1a", 0.1776, 0.3576, 0.1166], ["O", "1a", 0.3072, 0.4824, 0.3537], ["O", "1a", 0.3712, 0.6757, 0.6178], ["O", "1a", 0.4018, 0.1703, 0.697], ["O", "1a", 0.4065, 0.116, 0.2439], ["O", "1a", 0.4896, 0.8112, 0.8515], ["O", "1a", 0.6162, 0.3974, 0.7494], ["O", "1a", 0.6561, 0.8439, 0.1289], ["O", "1a", 0.6726, 0.3887, 0.2016], ["O", "1a", 0.8153, 0.0088, 0.3499], ["O", "1a", 0.8731, 0.1701, 0.6353], ["O", "1a", 0.8761, 0.6771, 0.7083], ["O", "1a", 0.8963, 0.6036, 0.2544]], "relaxed_in": "r²SCAN", "starting_structure": "an ordered model of a disordered alloy, made by putting other elements into a structure from the Materials Project or the Crystallography Open Database and relaxing it with the learned potential PET-OMat"}, "values": {"stable_charges": null, "transition_levels": null, "formation_energy_with_fermi_level_at_valence_band_top_eV": null, "formation_energy_with_fermi_level_in_mid_gap_eV": null}, "ground_state": {"method": "r²SCAN", "program": "our DFT code", "energy_above_hull_meV_per_atom": 44, "magnetic_order": "none"}, "notes_on_the_results": {"notes": ["Charges from +4 to −4 were calculated, in a supercell of 96 atoms whose images lie 10.2 Å apart. There, at one mean-value k-point, away from Γ, VASP relaxed 275 defect structures with PBEsol, and then, with r²SCAN, the best at each charge that the defect held. A relaxation stops, often at its first step in the second functional, once it is predicted to gain under 4 meV more in the first or 8 meV in the second, and that gain is counted. One that runs out of steps may have up to 50 meV left. The size correction (after Kumagai and Oba) uses a static permittivity of 21 to 27 by axis. Each of three sites of Hf had its own search through the charges. The numbers here are for the site Hf5, on which the defect costs least in PBEsol at a charge of −4. Of the seven sites that Hf has, only three were calculated.", "The defect's levels aren't settled, since at a charge of −1 and −4 a run didn't finish or didn't settle, and at a charge of +4 the whole cell rearranged. Started from the same rearrangement, the perfect supercell gains nothing that matters in PBEsol, so the rearrangement is the defect's own, and reaches too far for this cell.", "The study goes on without counting those runs of the defect, so none of the numbers below is settled. As the Fermi level rises through the gap, the defect's charge goes from +4 to +3, then +1, then 0, then −2, then −4. (+4/+3) lies 0.23 eV above the valence-band top and 3.43 eV below the conduction-band bottom. (+3/+1) lies 1.08 eV above the valence-band top and 2.59 eV below the conduction-band bottom. It takes more than one electron at once (negative U), and there the charge +2 lies 0.27 eV higher. (+1/0) lies 1.39 eV above the valence-band top and 2.28 eV below the conduction-band bottom. (0/−2) lies 1.49 eV above the valence-band top and 2.17 eV below the conduction-band bottom. It takes more than one electron at once (negative U), and there the charge −1 lies 0.75 eV higher. (−2/−4) lies 1.72 eV above the valence-band top and 1.94 eV below the conduction-band bottom. It takes more than one electron at once, but there the charge −3 lies 0.01 eV higher, so near that a negative U isn't shown.", "At a charge of −4, its 7 nearest O (at first 2.03 to 2.27 Å away) move by 0.1 to 0.4 Å outwards. At a charge of −2, one O atom nearby moves 1.0 Å away from the site, and then has 1 O at 1.51 Å, while one other O atom moves 0.5 Å away from the site. At a charge of 0, one O atom nearby moves 2.0 Å, into the empty site, and then has 2 O at 1.43 to 1.53 Å, while one other O atom moves 1.5 Å towards the site. At a charge of +1, with one unpaired electron and 88% of the atoms' spin on three O, one O atom nearby moves 1.9 Å, into the empty site, and then has 2 O at 1.36 to 1.39 Å, while one other O atom moves 1.5 Å towards the site. At a charge of +3, with one unpaired electron and 90% of the atoms' spin on three O, one O atom nearby moves 2.6 Å, into the empty site, and then has 2 O at 1.37 Å, and 5 atoms have between them formed 3 O–O bonds of 1.36 to 1.50 Å.", "Formation energy, not settled: 5.45 eV with the Fermi level in mid-gap (2.58 eV at the valence-band top and −1.88 eV at the conduction-band bottom), under the conditions of growth that favour the defect most, with a chemical potential, counted from the element at 0 K, of −9.21 eV for Hf, in equilibrium with O₂ gas at 1000 K and 1 bar and solid HfO₂ from the Materials Project. Under the conditions that favour it least, it costs 4.06 eV more. Where the energy is below zero, the defect would form until it had moved the Fermi level. These energies put the crystal 44 meV per atom above its competing phases of other formulas, so it is taken as level with them, which narrows the chemical potentials' range or fixes them.", "At a charge of −2 the defect can capture an electron from the conduction-band bottom, which frees 1.93 eV. Its luminescence isn't settled, since with the atoms held the charge of −3 didn't stay on the defect, so these numbers are only for information. The atoms then move, by 4.4 amu^½ Å in mass-weighted distance, and give 1.59 eV to phonons, so the emission peaks at 0.34 eV. Of that relaxation, 0.05 eV is the correction for the cell's size, mostly for the ions' polarisation beyond it. The motion and its forces are only those within the cell. By the forces that set off that motion, the phonons' mean energy is 19 meV, and so the Huang–Rhys factor is 85. That makes the band 0.41 eV wide at half its height in the cold, and 0.69 eV at 300 K. The two states' parabolas cross 0.02 eV up, which is the classical barrier to capture without light. Any error in HSE06's gap passes into these energies. This capture is at the level (−2/−3), 1.73 eV above the valence-band top and 1.93 eV below the conduction-band bottom. That isn't among the levels above, since the state at a charge of −3 misses being stable by 0.01 eV where it comes nearest. In that state, with one unpaired electron and 87% of the atoms' spin on two O, its 7 nearest O (at first 2.03 to 2.27 Å away) move by up to 0.6 Å outwards.", "At a charge of +4, +2, +1, 0, −1, −2 and −4 at least one starting structure didn't settle, or rearranged the whole cell, and is left out. At a charge of −2 or above, the vacancy's holes can bond the anions around it in many ways. So further starting structures brought those anions together, or moved one towards the empty site. The most promising new structures, if any, were also relaxed in r²SCAN, and count where it finds them clearly lower. A still lower one isn't ruled out. Much of the conduction-band bottom lies on Ce, whose 4f levels r²SCAN misplaces, so the defect's levels are less sure than usual. That near the valence-band top, and at so high a charge, (+4/+3) may not lie in the gap at all, given the error of the correction for the cell's size.", "The levels on the other sites are only for information, and are from r²SCAN's energies, counted from HSE06's valence-band top. On Hf2 it costs 0.16 eV more in mid-gap, and has (+3/+1) at 0.70 eV; (+1/0) at 1.41 eV; (0/−2) at 1.57 eV; (−2/−4) at 1.73 eV, though that isn't settled. On Hf1 it costs 0.37 eV more in mid-gap, and has (+4/+2) at 0.23 eV; (+2/+1) at 0.69 eV; (+1/0) at 1.20 eV; (0/−2) at 1.72 eV; (−2/−4) at 1.83 eV, though that isn't settled. On Hf2 the levels aren't settled, since at a charge of −3 and −4 a run didn't finish or didn't settle, and at a charge of +4 the whole cell rearranged. Started from the same rearrangement, the perfect supercell gains nothing that matters in PBEsol, so the rearrangement is the defect's own, and reaches too far for this cell. On Hf1 the levels aren't settled, since at a charge of +1 and 0 a run didn't finish or didn't settle, and at a charge of +4 the whole cell rearranged. Started from the same rearrangement, the perfect supercell gains nothing that matters in PBEsol, so the rearrangement is the defect's own, and reaches too far for this cell. So a lower state on another site may have been missed.", "These further numbers aren't settled. Another state at a charge of +4 isn't counted, since the whole cell rearranged. If it is counted, then by r²SCAN's own states, at +4, +3, +2, +1, 0, −1, −2, −3 and −4, (+4/+1) lies 1.19 eV above the valence-band top.", "The remaining notes are on the crystal's structure and ground state.", "The ground state's band edges weren't searched for again with spin–orbit coupling, so its gap with that may be too wide."]}, "run_times": {"this_property": ["Our DFT code, r²SCAN single point (24 atoms, 36 k-points): 49 s on 4 vCPUs (Intel Xeon 6975P-C).", "Our DFT code, HSE06 single point with band energies (24 atoms, 36 k-points, bands at 6 k-points): 3.8 min on 16 vCPUs (AMD EPYC).", "Our DFT code, r²SCAN single point with band energies (24 atoms, 4×4×4 k-mesh, bands at 4 k-points): 56 s on 4 vCPUs (AMD EPYC 9R45).", "Our DFT code, r²SCAN DFPT Γ-point phonons, permittivity and Born charges with their ground state (24 atoms, 60 k-points, 96-point k-mesh for the field's response in a reduced basis): 1.9 h on 16 vCPUs (AMD EPYC).", "pydefect, finite-size charge corrections, 238 runs: 2 to 5 s each on 4 vCPUs, summing to 11 min.", "Its runs, timed or not, include those on the perfect crystal, and any on an element, but not those behind its hull of competing phases."]}}